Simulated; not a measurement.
{"formula": "RbAg3GeS4", "space_group": "P2_1/m", "property": "relaxed structure and formation energy", "method": {"name": "r²SCAN+rVV10", "program": "dft"}, "notes": ["A learned potential took the relaxation's first steps, and DFT finished it. No distortion of lower symmetry was looked for, except any that an order of spins or orbitals brings, so the crystal may be unstable against one.", "The hull is built from a list of measured and predicted phases of these elements, in the same method. Most of those were relaxed by a learned potential and then loosely by DFT, which in a few left the potential's cell as it was.", "In our tests the cohesive energies of 22 transition metals missed by 0.4 eV per atom on average, and a compound carries its elements' errors in proportion.", "A label such as Ag1 counts that element's sites, in the structure's order.", "The formation energy is relative to bcc Rb, fcc Ag, diamond Ge and orthorhombic S₈.", "Our list of phases has no other structure of this formula, so none was compared.", "r²SCAN+rVV10 puts Cu's and Ag's filled d levels too high, so such a compound's gap is typically 0.6 to 1.1 eV too narrow, and can close."], "values": {"formation_energy_eV_per_atom": -0.482, "energy_above_hull_meV_per_atom": 52, "cohesive_energy_eV_per_atom": 3.45, "band_gap_eV": 1.59, "gap_is_direct": false, "least_direct_gap_eV": 1.63, "density_g_per_cm3": 4.59, "volume_Å3_per_atom": 24.54, "magnetic_order": "none", "dimensions_of_bonding": 3, "is_polar": false, "nearest_neighbours_Å": {"Ge–S": 2.18, "Ag–S": 2.38, "Rb–S": 3.34}, "neighbours": {"Rb": "6 S at 3.34 to 3.69 Å [2 more S at 4.17 Å]", "Ag1": "3 S (1 at 2.38 and 2 at 2.61 Å) and 2 Ag at 2.89 Å [AgS₃, flat, with angles of 89 and 135°]", "Ag2": "4 S at 2.54 to 2.76 Å and 3 Ag (1 at 2.87, 1 at 2.89 and 1 at 2.92 Å) [AgS₄, with angles of 82 to 137°]", "Ge": "4 S (1 at 2.18, 2 at 2.24 and 1 at 2.27 Å) [GeS₄ tetrahedron, angles 107 to 118°]", "S1": "1 Ge at 2.27 Å, 4 Ag (2 at 2.60 and 2 at 2.72 Å) and 1 Rb at 3.58 Å", "S2": "1 Ge at 2.18 Å, 1 Ag at 2.38 Å (Ge–S–Ag 97°) and 3 Rb (1 at 3.34 and 2 at 3.69 Å)", "S3": "1 Ge at 2.24 Å, 3 Ag (1 at 2.54, 1 at 2.61 and 1 at 2.76 Å) and 1 Rb at 3.50 Å"}, "shortest_distances_of_other_pairs_Å": {"Ag–Ge": 3.08, "Rb–Ag": 3.72}, "lowest_mixture_of_other_formulas": [{"formula": "Ag8GeS6", "space_group": "Pna2_1", "share_of_atoms": 0.5, "formation_energy_eV_per_atom": -0.216, "structure_is_from": "the Materials Project"}, {"formula": "Rb2Ag2GeS4", "space_group": "Fddd", "share_of_atoms": 0.3, "formation_energy_eV_per_atom": -0.804, "structure_is_from": "our own calculations"}, {"formula": "Rb2Ge2S5", "space_group": "C2/c", "share_of_atoms": 0.2, "formation_energy_eV_per_atom": -0.922, "structure_is_from": "the Materials Project"}], "energy_above_that_mixture_meV_per_atom": 52}, "structure": {"cell": {"a": 6.309, "b": 7.274, "c": 9.978, "beta": 105.23}, "sites": [["Rb", "2e", 0.1567, 0.25, 0.3528], ["Ag", "2e", 0.5692, 0.25, 0.6966], ["Ag", "4f", 0.3084, 0.5493, 0.0442], ["Ge", "2e", 0.129, 0.25, 0.7758], ["S", "2e", 0.0414, 0.25, 0.982], ["S", "2e", 0.8609, 0.25, 0.5858], ["S", "4f", 0.3318, -0.0027, 0.7737]], "relaxed_in": "r²SCAN+rVV10", "before_relaxation": {"source": "a calculated one from the Open Quantum Materials Database", "space_group": "P2_1/m", "cell": {"a": 6.364, "b": 7.512, "c": 10.393, "beta": 106.15}, "sites": [["Rb", "2e", 0.1412, 0.25, 0.3599], ["Ag", "2e", 0.5649, 0.25, 0.7042], ["Ag", "4f", 0.3054, 0.5497, 0.041], ["Ge", "2e", 0.1237, 0.25, 0.781], ["S", "2e", 0.0397, 0.25, 0.9816], ["S", "2e", 0.8526, 0.25, 0.5947], ["S", "4f", 0.3289, 0.0042, 0.7802]]}}, "notes_on_the_results": {"notes": ["Through its 3 S, Ag1 shares an edge with 1 Ge, and corners with 4 Ag (Ag–S–Ag 68 to 124°) and 1 Ge. Through its 4 S, Ag2 shares edges with 2 Ag and 1 Ge, and corners with 6 Ag (Ag–S–Ag 68 to 158°) and 2 Ge. Through its 4 S, Ge shares edges with 3 Ag, and corners with 5 Ag. That count leaves out Rb.", "The Rb₂Ag₂GeS₄ in the mixture lies 5 meV per atom below a measured form, which is in space group C2/c (COD 4336650).", "No moments survive from a start with parallel spins.", "The band gap is indirect, from a point near k = (0.32, 0, −0.34) to Γ. The least direct gap lies at Γ. Here k is in the reciprocal axes of the conventional cell."], "on_the_method": {"known_error": "On compounds with a large volume per atom in our tests, it missed measured formation enthalpies by 0.06 eV per atom and volumes by 1.7% on average. Its competing phases and elements may have used any of our builds. Put on one zero, their energies agreed within 0.13 meV per atom in nine of ten, but about one magnetic run in fifty ended in another state."}}, "run_times": {"relaxation_and_ground_state": ["The learned potential PET-MAD, first guess at the structure, which DFT may not use (18 atoms): 14 s on 4 vCPUs (AMD EPYC).", "r²SCAN+rVV10 single point, 2 runs (18 atoms): 10 s (24 k-points, spin-polarised) and 11 s (90 k-points) on 16 vCPUs (Intel Xeon).", "r²SCAN+rVV10 relaxation (18 atoms, 24 k-points, 6 steps): 16 s on 16 vCPUs (Intel Xeon).", "r²SCAN+rVV10 single point with band energies, 2 runs (18 atoms, 24 k-points): 4 s (bands at 16 k-points) and 18 s (bands at 81 k-points) on 16 vCPUs.", "Together these used 17 vCPU-minutes."]}}